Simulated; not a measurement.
{"formula": "Er2Te4SO14", "space_group": "P-1", "property": "orbital make-up of the electronic states", "method": {"name": "r²SCAN, with Löwdin's projections of the states", "program": "our DFT code", "known_error": "In our tests on 61 crystals, our DFT code and VASP agreed within 0.05 eV on a centre and 1 point on a share nine times in ten, but another choice of orbitals often changes a share by 10 to 60% of itself, and typically moves a centre by 0.1 eV, or by 0.3 for an early metal's d and 0.7 for a metal's p."}, "notes": ["Our DFT code projects the states on free atoms' orbitals, made orthogonal by Löwdin's method, and our own script averages over energy, so counts and shares are approximate.", "A shell's centre is the mean energy of the middle 80% of its filled states, over all its element's atoms, and its marks are the means around their 10% and 90% points. Its count includes its share of the bonds, so a formally empty shell has one too.", "What a shell has below the lowest energy that is counted, as in the 2s bands of N, O and F, is left out, so its count can be short.", "Energies are from the valence-band top, and states are counted down to −12 eV, or −17 for Te 5s. A shell may have gaps between its marks, so its centre is a mean and needn't be a level. Weight in a distant band can pull a mark far out, and the centre too.", "The shares of the highest filled and the lowest empty state are means over any states that are degenerate with them. Those within 0.3 eV can differ, since a flatter band nearby can outweigh that state.", "The rest of the states lies in shells that aren't named, such as most elements' outer s, or in no orbital, as between the atoms. Most metals' empty p shells aren't projected on, so their neighbours' counts and shares take in part of that weight.", "The d shell of Er is wide enough to take in part of the neighbours' states, so its weight in the filled states can be too high.", "These states are calculated without spin–orbit coupling, which would split Te 5p.", "The remaining notes are on the crystal's structure and ground state.", "Er is calculated as trivalent, with its 4f electrons held in the core, so their moment and levels are left out. Its PAW file is pslibrary's, regenerated with an added f projector that was set by agreement with VASP.", "The gap in r²SCAN is usually too narrow, but the 4f levels that are left out, above all Pr's and Tb's, can really lie inside a wide gap, and make the real one narrower still.", "The ground state's values with spin–orbit coupling are our DFT code's without it, plus the changes that VASP finds in r²SCAN, since our DFT code can't add it with our PAW files that hold 4f electrons in the core."], "structure": {"cell": {"a": 6.786, "b": 9.318, "c": 9.864, "alpha": 90.18, "beta": 72.82, "gamma": 88.88}, "sites": [["Er", "2i", 0.1286, 0.1951, 0.4211], ["Er", "2i", 0.2514, 0.9798, 0.7184], ["Te", "2i", 0.1219, 0.2522, 0.0429], ["Te", "2i", 0.2666, 0.8993, 0.2139], ["Te", "2i", 0.4292, 0.6366, 0.8568], ["Te", "2i", 0.4444, 0.6961, 0.4588], ["S", "2i", 0.0192, 0.4532, 0.7145], ["O", "2i", 0.023, 0.9258, 0.3687], ["O", "2i", 0.0229, 0.3777, 0.582], ["O", "2i", 0.0797, 0.4023, 0.2842], ["O", "2i", 0.0834, 0.1222, 0.1956], ["O", "2i", 0.0971, 0.6257, 0.1593], ["O", "2i", 0.1732, 0.1127, 0.904], ["O", "2i", 0.2221, 0.812, 0.5629], ["O", "2i", 0.2282, 0.7832, 0.8781], ["O", "2i", 0.2349, 0.473, 0.7172], ["O", "2i", 0.3548, 0.1637, 0.5628], ["O", "2i", 0.3969, 0.7353, 0.2781], ["O", "2i", 0.4082, 0.0301, 0.2934], ["O", "2i", 0.4218, 0.2532, 0.0432], ["O", "2i", 0.4328, 0.3191, 0.3309]], "relaxed_in": "r²SCAN", "starting_structure": "a measured one from the Crystallography Open Database"}, "values": {"filled_shells": {"Er 5d": {"electrons_per_atom": 1.1, "centre_eV": -3.25, "lower_mark_eV": -6.6, "upper_mark_eV": -1.2}, "Te 5s": {"electrons_per_atom": 1.4, "centre_eV": -7.88, "lower_mark_eV": -10.5, "upper_mark_eV": -0.8}, "Te 5p": {"electrons_per_atom": 1.9, "centre_eV": -4.09, "lower_mark_eV": -6.6, "upper_mark_eV": -1.0}, "S 3p": {"electrons_per_atom": 1.2, "centre_eV": -6.27, "lower_mark_eV": -6.8, "upper_mark_eV": -3.6}, "O 2p": {"electrons_per_atom": 4.9, "centre_eV": -2.62, "lower_mark_eV": -6.3, "upper_mark_eV": -0.6}}, "shares_within_0.3_eV_of_the_valence_band_top_percent": {"O 2p": 79, "Te 5s": 9, "Te 5p": 9, "Er 5d": 1, "the rest": 2}, "shares_within_0.3_eV_of_the_conduction_band_bottom_percent": {"Te 5p": 61, "O 2p": 20, "Er 5d": 3, "Te 5s": 1, "the rest": 15}, "shares_of_the_highest_filled_state_percent": {"O 2p": 76, "Te 5p": 11, "Te 5s": 11, "Er 5d": 1, "the rest": 2}, "shares_of_the_lowest_empty_state_percent": {"Te 5p": 61, "O 2p": 19, "Er 5d": 4, "Te 5s": 1, "the rest": 15}}, "ground_state": {"method": "r²SCAN", "program": "our DFT code", "energy_above_hull_meV_per_atom": 0, "magnetic_order_without_4f_moments": "none"}, "run_times": {"this_property": ["Our DFT code, r²SCAN single point with density of states (42 atoms, 36 k-points, 324-point k-mesh for the density of states): 3.6 min on 16 vCPUs (AMD EPYC)."]}}